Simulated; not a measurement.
{"formula": "KSnPS4", "space_group": "P2_1/c", "property": "electric field gradients and quadrupole couplings", "method": {"name": "r²SCAN", "program": "dft", "known_error": "In our tests on 74 crystals, 83 quadrupole couplings of various elements lay typically 10% from the measured ones, and within 25% four times in five, though small ones can be far off."}, "notes": ["The gradients are for atoms at rest. Vzz is the tensor's principal value of largest size. A coupling is the size of eQVzz/h, for the isotope's tabulated quadrupole moment Q (Stone, IAEA, INDC(NDS)-0833, 2021). A site's number counts its element's sites in the structure's order.", "Spin–orbit coupling is left out, which can move the gradients at and beside Sn. In our tests it moved some heavy elements' by next to nothing, and Bi's in Bi₂Se₃ by over half.", "The remaining notes are on the crystal's structure and ground state.", "The gap in r²SCAN is typically 20 to 30% too narrow, by our tests."], "caution": "Some of these results are doubtful; see the notes after them.", "values": {"sites": {"K": {"Vzz_1e21_V_per_m2": 0.95, "asymmetry": 0.51, "Vzz_axis": "at 76° to its shortest bond (to S)", "isotope": "39K", "quadrupole_coupling_size_MHz": 1.39, "highest_NQR_line_MHz": 0.725}, "Sn": {"Vzz_1e21_V_per_m2": -7.92, "asymmetry": 0.23}, "P": {"Vzz_1e21_V_per_m2": -1.47, "asymmetry": 0.96}, "S1": {"Vzz_1e21_V_per_m2": 17.3, "asymmetry": 0.31, "isotope": "33S", "quadrupole_coupling_size_MHz": 29.0, "highest_NQR_line_MHz": 14.7}, "S2": {"Vzz_1e21_V_per_m2": 15.7, "asymmetry": 0.45, "isotope": "33S", "quadrupole_coupling_size_MHz": 26.4, "highest_NQR_line_MHz": 13.6}, "S3": {"Vzz_1e21_V_per_m2": 16.7, "asymmetry": 0.6, "isotope": "33S", "quadrupole_coupling_size_MHz": 28.1, "highest_NQR_line_MHz": 14.9}, "S4": {"Vzz_1e21_V_per_m2": 16.8, "asymmetry": 0.53, "isotope": "33S", "quadrupole_coupling_size_MHz": 28.2, "highest_NQR_line_MHz": 14.7}}}, "structure": {"cell": {"a": 6.928, "b": 12.227, "c": 11.417, "beta": 128.96}, "sites": [["K", "4e", 0.1074, 0.1049, 0.3716], ["Sn", "4e", 0.299, 0.6285, 0.6148], ["P", "4e", 0.3437, 0.1621, 0.1336], ["S", "4e", 0.1293, 0.2354, 0.6458], ["S", "4e", 0.127, 0.0833, 0.9276], ["S", "4e", 0.3886, 0.75, 0.8494], ["S", "4e", 0.4911, 0.5466, 0.1963]], "relaxed_in": "r²SCAN", "starting_structure": "a measured one from the Crystallography Open Database"}, "ground_state": {"method": "r²SCAN", "program": "dft", "energy_above_hull_meV_per_atom": 0, "magnetic_order": "none"}, "notes_on_the_results": {"notes": ["Where the asymmetry is near 1, Vzz's sign and axis say little.", "The remaining notes are on the crystal's structure and ground state.", "Its volume ends 8% larger than in the measured structure from which it began, which is beyond the usual error."]}, "run_times": {"this_property": ["r²SCAN single point with electric field gradients (28 atoms, 48 k-points): 13 s on 16 vCPUs (AMD EPYC)."]}}